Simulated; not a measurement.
{"formula": "Hf3ZrS8", "space_group": "R-3m", "property": "lattice thermal conductivity", "of": {"temperature_K": 600}, "method": {"name": "the phonons' Boltzmann equation with three-phonon, four-phonon and isotope scattering, and wave-like tunnelling between branches, on forces from r²SCAN+rVV10", "program": "The DFT code, phono3py 4.13 and FourPhonon 1.3, with our own scripts for the force constants", "known_error": "In our tests near 300 K, some in PBEsol, crystals that were too anharmonic for this method or had imaginary modes came out at 0.3 to 4 times the measured value."}, "notes": ["Hf and Zr are ordered here on sites with like surroundings, over which a real sample may mix them at random. The conductivity is the ordered model's. Scattering by disorder is left out, so the disordered alloy's may be several times lower, above all where it mixes unlike masses.", "An element's sites are numbered in the order in which the structure lists them.", "Wavevectors q are in the reciprocal axes of the conventional cell.", "The values leave out spin–orbit coupling.", "The remaining notes are on the crystal's structure and ground state.", "The gap in r²SCAN+rVV10 is typically 20 to 30% too narrow, by our tests."], "caution": "Some of these results are doubtful; see the notes after them.", "structure": {"cell": {"a": 7.289, "c": 18.011}, "sites": [["Hf", "9d", 0.5, 0, 0.5], ["Zr", "3b", 0, 0, 0.5], ["S", "6c", 0, 0, 0.2463], ["S", "18h", 0.1653, 0.8347, 0.0868]], "relaxed_in": "r²SCAN+rVV10", "starting_structure": "a calculated one from the Alexandria database"}, "values": {"conductivity_W_per_m_K": null}, "ground_state": {"method": "r²SCAN+rVV10", "program": "dft", "energy_above_hull_meV_per_atom": 8, "magnetic_order": "none"}, "notes_on_the_results": {"notes": ["The conductivity isn't settled, since at 600 K the calculated widths of its phonons are on average 8.1% of their frequencies, and we trust this perturbation theory only up to 8%. The fitted force constants give no imaginary phonon.", "The solution itself came to 3.81 W/(m K), as a mean over directions. That and the figures below may be far off, and count as no values. In our tests, crystals that were too anharmonic mostly came out at 0.4 to 0.9 times their measured conductivities, but CuI at 4 times. The force constants were fitted to the forces in 90 randomly displaced supercells, with Born charges found by perturbation theory with r²SCAN.", "By direction, the solution came to 5.22 W/(m K) in the plane of a and b, and 0.99 along c. Across weak bonds the value is the least sure: in three layered crystals, other random supercells moved it by 11 to 24%, and the ratio of the best direction to the worst by up to 37%.", "The heat capacity is 1.75 MJ/(m³ K). In displacements as large as classical thermal motion's, the cubic forces are 24% of the harmonic ones. The strongest bonds set that figure, which says little of a loosely held atom. Over all the modes, most of which carry little heat, the phonons' widths are on average 8.1% of their frequencies. Four-phonon collisions make 15% of the scattering of those that carry the heat.", "Half of the heat is carried by phonons below 33 cm⁻¹, and nine tenths below 104, in a spectrum that reaches 340. Half is carried by free paths of over 44 nm, in modes that hold 0.70% of the heat capacity. Half is carried by phonons that are faster than 2.9 km/s, and half by those that live longer than 19 ps. These medians follow whichever modes still carry the heat, so more scattering can raise them. Those figures are of the mean over directions. In the worst one, half of the heat is carried by modes that hold 0.23% of the heat capacity, and the carriers' velocities have a median component that way of 1.5 km/s, and their lifetimes a median of 20 ps. In the best, those are 0.46%, 2.6 km/s and 19 ps.", "By frequency, in steps of 20 cm⁻¹ from zero, the shares of the heat are 14, 51, 9, 8, 7, 6 and 1%, with 5% above 140. By branch, counted from the lowest at each wavevector, the first 6 carry 20, 25, 26, 0, 3 and 7%, and the other 30 together 19%.", "These are the 8 modes with the largest shares of the heat on this mesh of 729 wavevectors, each with its number of equivalent wavevectors, its frequency, speed and lifetime, and their joint share: branch 3 at q = (1/9, 0, 0), ×6, 31 cm⁻¹, 5.1 km/s, 45 ps, 6.9%; branch 3 at q = (1/9, 0, 1/3), ×6, 32 cm⁻¹, 4.9 km/s, 46 ps, 6.2%; branch 3 at q = (0, 1/9, 1/3), ×6, 31 cm⁻¹, 4.9 km/s, 39 ps, 5.3%; branch 2 at q = (1/9, 0, 0), ×6, 19 cm⁻¹, 3.1 km/s, 80 ps, 4.6%; branch 2 at q = (0, 1/9, 1/3), ×6, 20 cm⁻¹, 3.0 km/s, 64 ps, 3.1%; branch 2 at q = (1/9, 0, 1/3), ×6, 20 cm⁻¹, 2.9 km/s, 58 ps, 2.8%; branch 3 at q = (0, 1/9, 2/3), ×6, 34 cm⁻¹, 3.9 km/s, 26 ps, 1.8%; branch 3 at q = (1/9, 0, 2/3), ×6, 34 cm⁻¹, 4.0 km/s, 24 ps, 1.7%. The modes nearest Γ also stand for the longer waves that the mesh misses, so their shares, and those of the lowest frequencies, depend on the mesh.", "It would be 21% higher without four-phonon scattering, the same with one isotope of each element, and 4% lower by relaxation times, which treat every collision as resisting the flow. Tunnelling between modes gives 6% of it, or 0.24 W/(m K), which is left out of the shares of the heat above. Our own correction for the longest sound waves, which phono3py's mesh samples poorly, gives 11% of the conductivity. In grains of 100 nm, whose walls scatter every phonon, it is 2.42 W/(m K), or 64% as much. That includes 0.24 W/(m K) of tunnelling, which was calculated again with the walls' scattering added to the modes' widths. Of the heat in those grains, tunnelling aside, half is carried below 46 cm⁻¹ and nine tenths below 119, and the lowest three branches carry 57%. With tunnelling, the conductivity within such a grain is 3.28 W/(m K) along a, 3.28 along b and 0.70 along c. Tunnelling isn't calculated again for the mean values without four-phonon scattering and with one isotope of each element, but is held at 0.24 W/(m K).", "By the fitted force constants, the lowest optical mode at Γ is 55 cm⁻¹, moving the atoms mostly along c, with 91% of its kinetic energy on Hf; and the lowest mode of the waves that double the cell, at q = (0, 0, 3/2), is 17 cm⁻¹, moving the atoms mostly perpendicular to c, with 62% of its kinetic energy on Hf, 27% on S (20% on S2) and 10% on Zr. Under 40 cm⁻¹ the fit can be off by tens of cm⁻¹, and can hide a weak instability. A mode can be low because its atoms are heavy, so these shares needn't show which atom is held most loosely.", "At 600 K its phonons are strongly damped. Heat then also shifts their frequencies, which is left out, and can change the value by a third or more.", "A separate calculation of its harmonic spectrum, by frozen waves, found no imaginary mode at its own wavevectors."]}, "run_times": {"this_property": ["Drawing of randomly displaced supercells: 2 s on 4 vCPUs (AMD EPYC).", "r²SCAN+rVV10 single point, 94 runs: from 8 s (36 atoms, 9 k-points) to 30 s (60 atoms, 9 k-points) on 16 vCPUs, summing to 29 min.", "r²SCAN DFPT permittivity and Born charges with their ground state (12 atoms, 108 k-points, 6×6×6 k-mesh for the density and further k-points of its own for the field's response): 35 s on 16 vCPUs (AMD EPYC).", "phono3py and FourPhonon, phonon Boltzmann transport with three-phonon scattering and randomly sampled four-phonon processes, after a fit of force constants to given forces (12 atoms, 729 three-phonon q-points): 3.6 min on 16 vCPUs (AMD EPYC).", "Together these used 8.8 vCPU-hours."]}}